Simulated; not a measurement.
{"fragment": "Si2Cl6", "formula": "Si2Cl6", "covered_by": "PF3*, 6 in the cell, or 3.8 a nm²", "face": "IrSi(011)", "about": "Part of a network of reactions for the thermal atomic layer deposition of IrSi on itself. The slab was cut from the crystal at rev-vdW-DF2's lattice (a = 5.556, b = 3.295, c = 6.265 Å), and is 7.4 Å thick, with its lowest 50% of atoms held and Si outermost. In rev-vdW-DF2 it had the lowest surface energy, by only 1 to 3%, of 38 endings of 9 low-index faces that aren't polar, each in its smallest cell, at chemical potentials midway between those of the film's equilibria with its two neighbouring solids. In rev-vdW-DF2's tests of this slab with Cl, CO and an adatom, a finer k-mesh than the energies' moved an energy of adsorption by up to 0.03 eV (1.6%), and more held layers by 0.07 eV (4.1%), where the percentages are of those energies' mean size.", "method": "Plane-wave PAW DFT in our DFT code. rev-vdW-DF2 made the structures and vibrations, from starts that learned potentials proposed, and r²SCAN+rVV10, optB88-vdW and RPBE are single points on those structures. optB88-vdW is close kin to rev-vdW-DF2, so their agreement shows little. RPBE has no dispersion, so it binds large fragments too weakly, to the slab and to each other. A star marks what is adsorbed. Energies are electronic, with no zero-point energy unless they say so. PET-MAD ran with D3 dispersion. The slab is Ir48Si48, with its lowest 48 atoms held, in a cell of 1.57 nm² by 27.5 Å, with a dipole correction. Its k-mesh is 2×2 shifted for structures and 2×2 shifted for energies, which are extrapolated from a Gaussian smearing of 0.2 eV. Each energy had a search for lower electronic states. rev-vdW-DF2's also tested for a magnet, and the other methods have spin only where it found one. In a bond or a structure the slab's atoms are marked (s) and the layer's (l), and z is from the slab's highest atom under the layer alone. Atoms count as bonded within 1.22 times the sum of their covalent radii plus 0.1 Å, and hollows of different stacking aren't told apart. Wavenumbers are with the slab held still, so by the reduced mass the stretch of a bond to one of its atoms is too low, by up to about half where that atom is much the lighter. The layer is held still too, so the stretch of a heavy atom's bond to one of its light atoms can be several times too low. The layer's copies are spectators, and whatever the equation names is added to them. Every structure has that same count, which stay whole on the slab but are arranged anew, and its energy is taken against the layer alone, as its own search arranged it, which needn't be the lowest way. What is added can squeeze the spectators into the rest of a small cell, which can cost more than on a wide face at this coverage. Only a metal atom that is added, bare or in a complex, may bond to spectators, and not if one of its ligands is their like. Any other bond to one counts as another species, and so as another step. Whether such a layer would form, or last at a process's temperature, isn't tested here.", "the_layer_alone_in_rev-vdW-DF2": {"copies_by_their_bonds": {"P to 1 Ir": 6}}, "known_errors": ["Against 9 binding energies of H, O and small molecules on Ru, Rh and Ir, derived from measurements, the mean absolute error was 0.33 eV (29% of the mean size) in rev-vdW-DF2, 0.49 (43%) in r²SCAN+rVV10, 0.33 (29%) in optB88-vdW and 0.29 (25%) in RPBE. In rev-vdW-DF2, all of them were too strong. RPBE's error is mostly that of NH₃ and two alkanes, which it binds too weakly or not at all. In rev-vdW-DF2, 7 differences between them of over 0.2 eV (0.61 on average) were 25% off, and 100% had the right sign. So rev-vdW-DF2 missed our pass mark (0.2 eV and 25%, with differences under 50% off and 85% right in sign). Trends between faces are barely tested. No measured case had a halogen, a precursor or a large ligand, or was on Mo or a compound.", "That check is of clean faces. Among spectators only two values were checked, water's binding among O on Ru and CO's barrier to burning among O on Rh (with 0.44 of a layer, against the measured 0.5), and the mean absolute error was 0.18 eV (20% of the mean size) in rev-vdW-DF2, 0.33 (37%) in r²SCAN+rVV10, 0.18 (21%) in optB88-vdW and 0.27 (30%) in RPBE. These are too few for a pass.", "A lower arrangement may exist. A fragment that is no step's reactant has seldom had such a start.", "Of 161 random states and tops on covered faces, a search twice as long from another seed found one lower by over 0.1 eV for 29 (18%), by 1.12 eV at most, and only a higher one for 25. It found one for 1 of the 2 that had none.", "In 14 random cases with no spin in the narrower cells, VASP's r²SCAN+rVV10 gave the saddles' heights over their two ends within 0.008 eV of this program's on average (1.0% of their mean size), and 0.04 eV at worst."], "search": "The learned potential PET-MAD relaxed 56 starts, and then 48 changes to the lowest. The starts brought the free molecule down onto the layer or into a hole in it, or took its poses from the clean face, so a lower form may lie behind a barrier. Some were set aside, as a spectator broke up (18 starts); two spectators came within bonding distance (1 start). Another learned potential relaxed the lowest again. DFT relaxed 5 of the proposed structures.", "reaction": "Si2Cl6(g) → Si2Cl6*", "its_energy_eV": {"covered": {"rev-vdW-DF2": -0.51, "r²SCAN+rVV10": -0.62, "optB88-vdW": -0.76, "RPBE": 0.4, "range": "1.16 eV, 203% of their mean size (0.25 eV without RPBE)", "signs": "differ, but only by RPBE's"}, "clean": {"rev-vdW-DF2": -0.56, "r²SCAN+rVV10": -0.66, "optB88-vdW": -0.72, "RPBE": 0.4}}, "rise_from_the_clean_face_eV": {"rev-vdW-DF2": 0.05, "r²SCAN+rVV10": 0.04, "optB88-vdW": -0.04, "RPBE": 0.0, "range": "0.09 eV, of values near zero (0.09 eV without RPBE)", "signs": "differ"}, "in_rev-vdW-DF2": {"bonded": "it lies clear of the slab", "bonded_on_the_clean_face": "no bond to the slab", "bonds_to_the_slab_Å": "none, and the nearest contact is 3.86 Å", "own_bonds_Å": {"Cl1–Si2": 2.05, "Si2–Cl3": 2.05, "Si2–Cl4": 2.05, "Si2–Si5": 2.35, "Si5–Cl6": 2.05, "Si5–Cl7": 2.05, "Si5–Cl8": 2.05}, "bader_charge_e": 0.03, "bader_charges_e": {"Cl1": -0.71, "Si2": 2.15, "Cl3": -0.71, "Cl4": -0.71, "Si5": 2.15, "Cl6": -0.71, "Cl7": -0.71, "Cl8": -0.72}, "work_function_eV": {"the_layer_alone": 5.29, "with_it": 5.22}, "wavenumbers_cm-1": "10 15 22 28 35 47 51 64 71 118 121 126 165 168 198 200 227 330 432 560 566 577 578 593", "to_the_nearest_spectators_Å": ["Cl3–F(l) 3.15", "Cl6–F(l) 3.16", "Cl3–F(l) 3.19"], "structure_Å": "Cl1 0.00 0.00 6.50; Si2 0.77 -1.35 5.17; Cl3 0.51 -0.64 3.26; Cl4 2.77 -1.60 5.54; Si5 -0.34 -3.40 5.38; Cl6 -0.01 -4.53 3.70; Cl7 -2.35 -3.06 5.60; Cl8 0.36 -4.40 7.02; F(l) 0.89 2.37 2.39; F(l) 0.68 -7.29 2.31; F(l) -2.52 -1.20 2.43"}, "run_times": ["a search for a fragment's layers with the learned potential PET-MAD (144 atoms): 4,819 s on 16 vCPUs (AMD EPYC).", "anneals by molecular dynamics, and relaxations with a learned potential, and not DFT (120 atoms): 139 s on one shared H100.", "relaxations with a learned potential, and not DFT, 2 runs (120 to 128 atoms): 1 to 2 s each on one shared H100.", "rev-vdW-DF2 relaxation of a slab in our DFT code, 9 runs (120 to 128 atoms): 153 to 788 s each on 16 vCPUs (AMD EPYC, Intel Xeon).", "rev-vdW-DF2 single point on a slab in our DFT code, with a search for lower electronic states, 4 runs (120 to 128 atoms): 55 to 695 s each on 16 vCPUs (AMD EPYC).", "a search for a fragment's poses with the learned potential PET-MAD (104 atoms): 406 s on 16 vCPUs (AMD EPYC).", "a search for a fragment's poses among spectators with the learned potential PET-MAD (128 atoms): 850 s on 16 vCPUs (Intel Xeon).", "r²SCAN+rVV10 single point on a slab in our DFT code, with a search for lower electronic states, 2 runs (120 to 128 atoms): 190 to 240 s each on 16 vCPUs (AMD EPYC).", "optB88-vdW single point on a slab in our DFT code, with a search for lower electronic states, 2 runs (120 to 128 atoms): 74 to 139 s each on 16 vCPUs (AMD EPYC, Intel Xeon).", "RPBE single point on a slab in our DFT code, with a search for lower electronic states, 2 runs (120 to 128 atoms): 42 to 57 s each on 16 vCPUs (AMD EPYC).", "rev-vdW-DF2 force constants of an adsorbate by finite differences in our DFT code, 2 runs (128 atoms): 510 to 1,967 s each on 16 vCPUs (AMD EPYC, Intel Xeon)."]}